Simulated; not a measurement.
{"formula": "K2PuAl2Sb4", "space_group": "C2/m", "property": "band gap", "method": {"name": "HSE06, without phonons or spin–orbit coupling", "program": "dft", "known_error": "In our tests HSE06 closed several narrow gaps, of up to 0.3 eV, and an optical one of 0.75 eV. A zero can also be false where the real crystal has a lower symmetry."}, "notes": ["The run keeps the crystal's symmetry, so it could miss a gap that needs orbitals or charges to order.", "The remaining notes are on the crystal's structure and ground state.", "A partly filled 5f shell has several states in r²SCAN, and a calculation can end in one that is up to 0.1 eV per atom above the lowest, with another gap and another ranking of the magnetic orders.", "The ground state's two gaps alone don't show whether spin–orbit coupling has inverted the bands.", "r²SCAN+rVV10 can choose the wrong magnetic order, or give one to a crystal that really has none."], "caution": "The crystal's structure or ground state is in some doubt; see the notes after the results.", "structure": {"cell": {"a": 16.384, "b": 4.361, "c": 8.379, "beta": 108.39}, "sites": [["K", "4i", 0.1307, 0, 0.5538], ["Pu", "2a", 0, 0, 0], ["Al", "4i", 0.3292, 0, 0.0235], ["Sb", "4i", 0.2055, 0, 0.1851], ["Sb", "4i", 0.4853, 0, 0.2494]], "relaxed_in": "r²SCAN+rVV10", "starting_structure": "a calculated one from the Alexandria database"}, "values": {"band_gap_eV": 0.0}, "ground_state": {"method": "r²SCAN+rVV10", "program": "dft", "energy_above_hull_meV_per_atom": 42, "band_gap_eV": 0.12, "band_gap_with_spin_orbit_eV": 0.19, "magnetic_order": "antiferromagnetic"}, "notes_on_the_results": {"notes": ["The valence and conduction bands overlap, by at least 0.23 eV.", "The remaining notes are on the crystal's structure and ground state.", "The ground state's moments on plutonium are the spins alone, without the orbital moments that spin–orbit coupling brings. The real moments on plutonium, and their order, may be quite different, or they may vanish."]}, "run_times": {"this_property": ["HSE06 single point with band energies (18 atoms, 18 k-points, bands at 9 k-points, spin-polarised): 44 min on 32 vCPUs (Intel Xeon).", "PBEsol+U single point, 3 runs (18 atoms, 8 k-points, spin-polarised): 43 s to 10 min each on 4 vCPUs (Intel Xeon), summing to 17 min.", "PBEsol+U search for the lowest filling of the orbitals (18 atoms, 8 k-points, spin-polarised, light settings): 14 min on 4 vCPUs (Intel Xeon).", "HSE06 single point with band energies, with its SCF unconverged, 2 runs (18 atoms, 18 k-points, bands at 9 k-points, spin-polarised): 3.5 to 6.0 min each on 32 vCPUs (Intel Xeon).", "Together these used 31 vCPU-hours."]}}